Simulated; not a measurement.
{"formula": "WMo3Te2Se6", "space_group": "P-6m2", "property": "orbital make-up of the electronic states", "method": {"name": "r²SCAN+rVV10, with Löwdin's projections of the states", "program": "our DFT code", "known_error": "In our tests on 61 crystals, our DFT code and VASP agreed within 0.05 eV on a centre and 1 point on a share nine times in ten, but another choice of orbitals often changes a share by 10 to 60% of itself, and typically moves a centre by 0.1 eV, or by 0.3 for an early metal's d and 0.7 for a metal's p."}, "notes": ["Our DFT code projects the states on free atoms' orbitals, made orthogonal by Löwdin's method, and our own script averages over energy, so counts and shares are approximate.", "A shell's centre is the mean energy of the middle 80% of its filled states, over all its element's atoms, and its marks are the means around their 10% and 90% points. Its count includes its share of the bonds, so a formally empty shell has one too.", "Energies are from the valence-band top, and states are counted down to −17 eV. A shell may have gaps between its marks, so its centre is a mean and needn't be a level. Weight in a distant band can pull a mark far out, and the centre too.", "The shares of the highest filled and the lowest empty state are means over any states that are degenerate with them. Those within 0.3 eV can differ, since a flatter band nearby can outweigh that state.", "The rest of the states lies in shells that aren't named, such as most elements' outer s, or in no orbital, as between the atoms. Most metals' empty p shells aren't projected on, so their neighbours' counts and shares take in part of that weight.", "These states are calculated without spin–orbit coupling, which would split Se 4p, Te 5p and W 5d.", "The remaining notes are on the crystal's structure and ground state.", "Without spin–orbit coupling, a narrow gap in r²SCAN+rVV10 of a compound of Sb, Te, Hg or Tl can be too wide as well as too narrow.", "With spin–orbit coupling a gap in r²SCAN+rVV10 is usually too narrow, so it needn't be nearer the real one than the gap without."], "caution": "The crystal's structure or ground state is in some doubt; see the notes after the results.", "values": {"filled_shells": {"W 5d": {"electrons_per_atom": 5.3, "centre_eV": -2.41, "lower_mark_eV": -6.9, "upper_mark_eV": -0.4}, "Mo 4d": {"electrons_per_atom": 5.2, "centre_eV": -3.28, "lower_mark_eV": null, "upper_mark_eV": -1.2}, "Te 5s": {"electrons_per_atom": 1.8, "centre_eV": -11.36, "lower_mark_eV": -13.1, "upper_mark_eV": -5.7}, "Te 5p": {"electrons_per_atom": 4.1, "centre_eV": -3.33, "lower_mark_eV": -6.2, "upper_mark_eV": -0.7}, "Se 4p": {"electrons_per_atom": 4.2, "centre_eV": -3.82, "lower_mark_eV": -5.9, "upper_mark_eV": -1.8}}, "shares_within_0.3_eV_of_the_valence_band_top_percent": {"Te 5p": 51, "W 5d": 40, "Mo 4d": 2, "Se 4p": 1, "the rest": 6}, "shares_within_0.3_eV_of_the_conduction_band_bottom_percent": {"Mo 4d": 71, "Se 4p": 20, "W 5d": 2, "Te 5p": 1, "the rest": 6}, "shares_of_the_highest_filled_state_percent": {"W 5d": 77, "Te 5p": 15, "Mo 4d": 1, "Se 4p": 1, "the rest": 6}, "shares_of_the_lowest_empty_state_percent": {"Mo 4d": 82, "Se 4p": 11, "the rest": 7}}, "structure": {"cell": {"a": 3.362, "c": 26.747}, "sites": [["W", "1a", 0, 0, 0], ["Mo", "1b", 0, 0, 0.5], ["Mo", "2h", "1/3", "2/3", 0.2572], ["Te", "2h", "1/3", "2/3", 0.07], ["Se", "2g", 0, 0, 0.1959], ["Se", "2g", 0, 0, 0.3184], ["Se", "2h", "1/3", "2/3", 0.4387]], "relaxed_in": "r²SCAN+rVV10", "starting_structure": "a calculated one from the Alexandria database"}, "ground_state": {"method": "r²SCAN+rVV10", "program": "our DFT code", "energy_above_hull_meV_per_atom": 44, "magnetic_order": "none"}, "notes_on_the_results": {"notes": ["Part of Mo 4d lies far down, among the s bands, which pull its lower mark down to −7.7 eV, so that isn't given as a value.", "The remaining notes are on the crystal's structure and ground state.", "Another structure of this formula, one from the Materials Project in space group P-6m2 too but with its atoms arranged differently, lies 20 meV per atom below the crystal."]}, "run_times": {"this_property": ["Our DFT code, r²SCAN+rVV10 single point with density of states (12 atoms, 300 k-points, 1,083-point k-mesh for the density of states): 29 s on 16 vCPUs (AMD EPYC)."]}}